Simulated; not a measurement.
{"formula": "HgV2(P2O7)2", "space_group": "P-1", "property": "effective masses", "method": {"name": "r²SCAN+U without spin–orbit coupling or phonons, as the bare bands' conductivity masses, averaged over each edge's carriers at 300 K", "program": "The DFT code and BoltzTraP2 26.3.1"}, "notes": ["A carrier's mass is the harmonic mean over directions.", "The distance to the next band is the least at one k-point, among the states within 0.1 eV of the edge.", "A density-of-states mass is that of one band with both spins which would hold as many carriers.", "The moments are held in their order, which a real crystal may have lost at 300 K. Another order, even of nearly the same energy, can halve or double a heavy mass.", "Values are capped at 50 mₑ. A heavier mass is only rough, and the interpolation's noise can make it far too light.", "These masses can depend strongly on the U, and with the same U two codes differed by a quarter in one of our tests. Real carriers in such a crystal may hop as small polarons, which are left out.", "Coordinates of k are in the reciprocal axes of the conventional cell.", "The remaining notes are on the crystal's structure and ground state.", "In our tests on oxides, the gap in r²SCAN with a U missed measured ones by 0.5 eV on average, and was about as often too wide as too narrow.", "r²SCAN+U can choose the wrong magnetic order, or give one to a crystal that really has none."], "caution": "Some of these results are doubtful; see the notes after them.", "structure": {"cell": {"a": 4.86, "b": 6.916, "c": 8.114, "alpha": 93.03, "beta": 93.28, "gamma": 106.1}, "sites": [["Hg", "1a", 0, 0, 0], ["V", "1b", 0, 0, 0.5], ["V", "1e", 0.5, 0.5, 0], ["P", "2i", 0.0286, 0.6406, 0.7577], ["P", "2i", 0.3804, 0.7576, 0.3071], ["O", "2i", 0.1234, 0.8188, 0.6589], ["O", "2i", 0.1332, 0.3034, 0.0901], ["O", "2i", 0.1737, 0.8873, 0.3108], ["O", "2i", 0.2071, 0.5317, 0.3479], ["O", "2i", 0.2673, 0.5569, 0.8169], ["O", "2i", 0.3747, 0.1918, 0.5623], ["O", "2i", 0.4702, 0.742, 0.1293]], "relaxed_in": "r²SCAN+U (U = 1 eV on V)", "starting_structure": "a measured one from the Crystallography Open Database"}, "values": {"electron_mass_mₑ": 1.9, "electron_masses_by_direction_mₑ": {"at 17° from the normal to the ac plane": 1.1, "at 20° from a": 2.5, "at 13° from the normal to the ab plane": 4.0}, "electron_density_of_states_mass_mₑ": 1.1, "effective_density_of_conduction_states_at_300_K_per_cm3": 3e+19, "conduction_bottom_at": "Γ", "distance_to_the_next_conduction_band_of_its_spin_eV": 1.33, "distance_to_the_conduction_bottom_of_the_other_spin_eV": 0.1, "hole_mass_mₑ": 22, "hole_masses_by_direction_mₑ": {"at 4° from a": 9.3, "at 20° from [01−1]": "over 50", "at 21° from the normal to the ac plane": "over 50"}, "hole_density_of_states_mass_mₑ": 11, "effective_density_of_valence_states_at_300_K_per_cm3": 8.6e+20, "valence_top_at": "zone-boundary point k = (0, 0.5, 0)", "distance_to_the_next_valence_band_of_its_spin_eV": 0.04, "distance_to_the_valence_top_of_the_other_spin_eV": 1.97}, "ground_state": {"method": "r²SCAN+U", "program": "dft", "energy_above_hull_meV_per_atom": 0, "magnetic_order": "ferromagnetic", "kind_of_order_is_decided_in_this_method": false}, "notes_on_the_results": {"notes": ["Holes, whose edge lies at the zone-boundary point k = (0, 0.5, 0): 9.26 mₑ at 4° from a, 54 at 20° from [01−1] and 120 at 21° from the normal to the ac plane, with a harmonic mean of 22.3. Their density-of-states mass, that of one band with both spins which would hold as many carriers as all their valleys do, is 10.6 mₑ. At the edge's own wavevector, the next band of its spin lies 0.23 eV lower. Among the states within 0.1 eV of the edge, that vertical distance falls to about 0.04 eV. The other spin's edge lies about 1.97 eV lower.", "HSE06 puts the valence top at Γ, so the holes' masses may differ from these.", "The gap of these bands, 1.21 eV, is well under HSE06's, 2.52, but HSE06 can overstate the gaps of such compounds, so either may be the nearer.", "The remaining notes are on the crystal's structure and ground state.", "The magnetic order is undecided, since the lowest states are too close to rank with confidence.", "The gap depends on the order: in r²SCAN+U and on the same k-points, another state, with opposed spins and no net moment, has a gap that is 0.11 eV wider."], "on_the_method": {"known_error": "We have no test on magnets or on bands as narrow as its holes', whose masses depend strongly on the functional and the U, and whose real carriers often hop as small polarons."}}, "run_times": {"this_property": ["r²SCAN+U single point with band energies, 6 runs (21 atoms, 192 k-points, spin-polarised): from 31 s (bands at 1 k-point) to 78 s (bands at 262 k-points) on 16 vCPUs (AMD EPYC), summing to 5.6 min.", "BoltzTraP2, band interpolation and Boltzmann transport (21 atoms, 6 bands, 635 irreducible k-points): 8 s on 4 vCPUs (Intel Xeon).", "Together these used 90 vCPU-minutes."]}}